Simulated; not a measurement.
{"formula": "Y4Al4O11", "space_group": "Pm", "property": "Pockels effect", "method": {"name": "r²SCAN perturbation theory for χ⁽²⁾, the Raman tensors, the Born charges and the vibrations at Γ, in a clamped cell at 0 K and at low optical frequency", "program": "The DFT code, with our own scripts for combining those by Veithen, Gonze and Ghosez's formula", "known_error": "In our tests on ten bulk crystals with gaps over 1.5 eV in r²SCAN, a main entry was typically 16% from the measured one and 0.6 to 1.3 times it, but three or four times off against films of AlN and GaN, and other entries were rougher."}, "notes": ["r is in Voigt's notation, with x, y and z along a, b and c. Symmetry gives the entries that aren't listed, and all change sign in the inverted crystal.", "Each largest value is over all polarisations of the light and directions of the field. The field's sense, which isn't given, is the one that makes r positive, and its parts' signs follow that.", "A field E changes the refractive index n by −n³rE/2.", "A direction in square brackets is a lattice vector's.", "The electrons' and the ions' parts are given for the six largest entries only.", "The remaining notes are on the crystal's structure and ground state.", "The gap in r²SCAN is typically 20 to 30% too narrow, by our tests."], "structure": {"cell": {"a": 5.176, "b": 7.346, "c": 5.321, "beta": 90.16}, "sites": [["Y", "1a", 0, 0, 0], ["Y", "1a", 0.4789, 0, 0.5011], ["Y", "1b", 0.4996, 0.5, 0.6038], ["Y", "1b", 0.9801, 0.5, 0.1088], ["Al", "2c", 0.4905, 0.2509, 0.0527], ["Al", "2c", 0.9896, 0.2525, 0.554], ["O", "1a", 0.571, 0, 0.075], ["O", "1a", 0.9085, 0, 0.5735], ["O", "1b", 0.4084, 0.5, 0.0314], ["O", "2c", 0.1967, 0.2087, 0.2599], ["O", "2c", 0.2845, 0.208, 0.7585], ["O", "2c", 0.6969, 0.2939, 0.3463], ["O", "2c", 0.7841, 0.2918, 0.8473]], "relaxed_in": "r²SCAN", "starting_structure": "a calculated one from the Open Quantum Materials Database"}, "values": {"largest_r_pm_per_V": 6.06, "largest_n3r_pm_per_V": 61.0, "largest_n3r_over_the_permittivity_along_the_field_pm_per_V": 3.2, "of_the_largest_r": {"light_polarised": "at θ = 52° from z and φ = 180° from x", "field": "at θ = 60° from z and φ = 180° from x", "electrons_part_pm_per_V": 1.79, "ions_part_pm_per_V": 4.27, "clamped_permittivity_along_the_field": 19.5, "vibrations_that_give_most": [{"frequency_cm-1": 128, "part_pm_per_V": 1.37, "kinetic_energy": "93% on Y"}, {"frequency_cm-1": 226, "part_pm_per_V": 1.16, "kinetic_energy": "44% on Y, 43% on O and 14% on Al"}, {"frequency_cm-1": 248, "part_pm_per_V": 1.12, "kinetic_energy": "45% on Y, 39% on O and 16% on Al"}]}, "of_the_largest_n3r_over_the_permittivity": {"light_polarised": "along [1 0 −1]", "field": "along [1 0 −1]", "refractive_index": 2.155, "r_pm_per_V": 5.92, "electrons_part_pm_per_V": 1.96, "ions_part_pm_per_V": 3.96, "clamped_permittivity_along_the_field": 18.5, "vibrations_that_give_most": [{"frequency_cm-1": 248, "part_pm_per_V": 1.45, "kinetic_energy": "45% on Y, 39% on O and 16% on Al"}, {"frequency_cm-1": 226, "part_pm_per_V": 0.85, "kinetic_energy": "44% on Y, 43% on O and 14% on Al"}]}, "r_pm_per_V": {"r11": -4.82, "r33": 3.75, "r31": -2.34, "r51": 1.43, "r13": 1.05, "r53": -0.95, "r21": 0.88, "r62": -0.86, "r23": -0.38, "r42": 0.26}, "electrons_parts_pm_per_V": {"r11": 0.24, "r33": 0.54, "r31": -0.6, "r51": 1.17, "r13": 1.17, "r53": -0.56}, "ions_parts_pm_per_V": {"r11": -5.06, "r33": 3.21, "r31": -1.74, "r51": 0.26, "r13": -0.12, "r53": -0.39}, "refractive_indices_for_light_polarised": {"along b": 2.09, "at θ = 35° from z and φ = 180° from x": 2.153, "at θ = 55° from z and φ = 0° from x": 2.222}}, "ground_state": {"method": "r²SCAN", "program": "dft", "energy_above_hull_meV_per_atom": 81, "magnetic_order": "none"}, "notes_on_the_results": {"notes": ["The electrons' response keeps r²SCAN's own gap, which is about 2.4 eV on its k-mesh, though a mesh can miss the band edges. The cell is clamped, as above its acoustic resonances, so the part that a piezoelectric strain adds is left out.", "The product n³r is largest for about the same light and field as r."]}, "run_times": {"this_property": ["r²SCAN DFPT Raman tensors and χ⁽²⁾ with their ground state (19 atoms, 75 k-points, further k-points of its own for the field's response): 4.4 min on 16 vCPUs (Intel Xeon).", "r²SCAN DFPT Γ-point phonons, permittivity and Born charges with their ground state (19 atoms, 72 k-points, further k-points of its own for the field's response): 36 s on 16 vCPUs (AMD EPYC).", "Together these used 80 vCPU-minutes."]}}